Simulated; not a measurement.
{"formula": "C8H14N4O4", "space_group": "P-1", "property": "band gap", "method": {"name": "HSE06, without phonons or spin–orbit coupling, but for the values that name the coupling", "program": "dft", "known_error": ""}, "notes": ["Coordinates of k are in the reciprocal axes of the conventional cell."], "values": {"band_gap_eV": 3.91, "gap_type": "indirect", "valence_top_at": "zone-boundary point k = (0.5, 0, 0)", "conduction_bottom_at": "zone-boundary point k = (0, 0, 0.5)", "least_direct_gap_eV": 3.97, "least_direct_gap_at": "zone-boundary point k = (0, 0, 0.5)", "band_gap_with_spin_orbit_eV": 3.91}, "structure": {"cell": {"a": 8.217, "b": 8.372, "c": 8.082, "alpha": 103.9, "beta": 102.98, "gamma": 94.11}, "sites": [["C", "2i", 0.0114, 0.4954, 0.2761], ["C", "2i", 0.1033, 0.4017, 0.8141], ["C", "2i", 0.1562, 0.1495, 0.4081], ["C", "2i", 0.2891, 0.2722, 0.5045], ["C", "2i", 0.3262, 0.0387, 0.5923], ["C", "2i", 0.3766, 0.908, 0.6737], ["C", "2i", 0.3896, 0.1496, 0.1082], ["C", "2i", 0.3968, 0.2026, 0.6208], ["H", "2i", 0.0617, 0.5984, 0.6876], ["H", "2i", 0.0466, 0.1524, 0.3067], ["H", "2i", 0.0794, 0.4311, 0.1832], ["H", "2i", 0.1035, 0.5742, 0.3906], ["H", "2i", 0.1035, 0.8996, 0.4075], ["H", "2i", 0.1343, 0.7642, 0.1363], ["H", "2i", 0.1742, 0.1513, 0.9213], ["H", "2i", 0.1977, 0.9665, -0.0042], ["H", "2i", 0.2382, 0.6666, 0.0124], ["H", "2i", 0.3049, 0.3977, 0.4925], ["H", "2i", 0.3922, 0.3676, 0.0425], ["H", "2i", 0.3994, 0.9377, 0.1841], ["H", "2i", 0.4247, 0.6578, 0.802], ["H", "2i", 0.5124, 0.264, 0.7153], ["O", "2i", 0.0494, 0.2501, 0.7909], ["O", "2i", 0.2269, 0.7789, 0.0809], ["O", "2i", 0.245, 0.4706, 0.9132], ["O", "2i", 0.2897, 0.7723, 0.639], ["N", "2i", 0.18, 1.0103, 0.4619], ["N", "2i", 0.239, 0.0863, 0.0031], ["N", "2i", 0.4587, 0.2999, 0.1183], ["N", "2i", 0.469, 0.0509, 0.2038]], "relaxed_in": "r²SCAN+rVV10", "starting_structure": "a measured one from the Crystallography Open Database"}, "ground_state": {"method": "r²SCAN+rVV10", "program": "dft", "energy_above_hull_meV_per_atom": 114, "band_gap_eV": 3.2, "magnetic_order": "none"}, "notes_on_the_results": {"notes": ["Spin–orbit coupling doesn't change the gap in r²SCAN on this structure, and so is taken not to change HSE06's.", "The remaining notes are on the crystal's structure and ground state.", "Its volume ends 8% smaller than in the measured structure from which it began. The calculation leaves out thermal and zero-point expansion."]}, "run_times": {"this_property": ["HSE06 single point with band energies (60 atoms, 18 k-points, bands at 6 k-points): 39 s on 32 vCPUs (Intel Xeon).", "r²SCAN single point, 2 runs (60 atoms): 4 s (18 k-points) and 13 s (96 k-points) on 16 vCPUs (AMD EPYC).", "r²SCAN single point with band energies, 3 runs (60 atoms, 18 k-points): from 11 s (bands at 15 k-points) to 42 s (bands at 45 k-points) on 16 vCPUs, summing to 75 s.", "r²SCAN+SOC single point with band energies (60 atoms, 18 k-points, with a search for the band edges over many further k-points): 36 s on 16 vCPUs (Intel Xeon).", "Together these used 55 vCPU-minutes.", "Of these, the runs added for a study of the band edges with spin–orbit coupling (methods run: r²SCAN, r²SCAN+SOC) used 34 vCPU-minutes.", "A calculation may also rest on runs that weren't added for it."]}}